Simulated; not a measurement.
{"formula": "LiV3O6(TeO3)2", "space_group": "P-1", "property": "refractive index and optical absorption", "method": {"name": "r²SCAN by independent particles, moved to HSE06's gap, without excitons, local fields, phonons or spin–orbit coupling", "program": "dft", "known_error": "In our tests on 54 crystals with direct gaps over 1.2 eV, it missed the refractive index measured below the gap by 3% on average, while Abbe numbers were about a quarter too high, and absorption near the edge was often only half the measured."}, "notes": ["If p, d or f levels of Te form a band edge, spin–orbit coupling mixes them, which can brighten a weak or forbidden transition, though not one that parity forbids, and can shrink the spread between polarisations.", "The onsets share the error of HSE06's gap. In our tests on 25 oxides of early transition metals to which it gave 2 to 4 eV, HSE06 missed the measured gap, mostly an edge of absorption, by 0.4 eV on average, and was usually too wide.", "Coordinates of k are in the reciprocal axes of the conventional cell.", "The remaining notes are on the crystal's structure and ground state.", "In our tests on thirteen oxides of pentavalent V, the gap in r²SCAN was from 13% narrower than the measured one to 30% wider, and more often wider."], "structure": {"cell": {"a": 6.208, "b": 7.189, "c": 10.637, "alpha": 92.16, "beta": 93.18, "gamma": 104.29}, "sites": [["Li", "2i", 0.2101, 0.2495, 0.3926], ["V", "2i", 0.3385, 0.7874, 0.7483], ["V", "2i", 0.3806, 0.8052, 0.083], ["V", "2i", 0.3856, 0.7725, 0.4204], ["Te", "2i", 0.1338, 0.1781, 0.7105], ["Te", "2i", 0.1692, 0.2192, 0.0935], ["O", "2i", 0.0909, 0.9045, 0.7098], ["O", "2i", 0.1468, 0.8733, 0.3845], ["O", "2i", 0.1525, 0.9487, 0.0946], ["O", "2i", 0.1807, 0.5761, 0.7449], ["O", "2i", 0.2061, 0.6004, 0.0776], ["O", "2i", 0.2749, 0.5477, 0.4088], ["O", "2i", 0.2948, 0.2211, 0.5654], ["O", "2i", 0.3621, 0.2683, 0.9611], ["O", "2i", 0.3767, 0.8799, 0.9068], ["O", "2i", 0.3754, 0.2745, 0.235], ["O", "2i", 0.4182, 0.8417, 0.5816], ["O", "2i", 0.4796, 0.844, 0.2456]], "relaxed_in": "r²SCAN", "starting_structure": "a measured one from the Crystallography Open Database"}, "values": {"refractive_index_at_long_wavelengths": 2.26, "electronic_permittivity": 5.13, "refractive_index_at_589_nm": 2.39, "refractive_index_at_589_nm_by_polarisation": {"at 22° from b": 2.28, "at 44° from a": 2.35, "at 29° from c": 2.55}, "birefringence_at_long_wavelengths": 0.195, "birefringence_at_589_nm": 0.268, "abbe_number": 12, "onset_of_direct_absorption_at_1_per_μm_eV": 3.17, "onset_above_band_gap_eV": 0.06, "onset_of_direct_absorption_at_10_per_μm_eV": 3.28, "direct_absorption_at_589_nm_per_μm": 0, "efficiency_of_an_ideal_solar_cell_0.5_μm_thick_by_direct_absorption_percent": 3.0}, "ground_state": {"method": "r²SCAN", "program": "dft", "energy_above_hull_meV_per_atom": 0, "magnetic_order": "none"}, "notes_on_the_results": {"notes": ["Every transition is moved up by 0.97 eV, which makes the least direct gap 3.11 eV, as in HSE06. That is also its band gap.", "The transition across r²SCAN's least direct gap, at the zone-boundary point k = (0.5, −0.5, 0), is forbidden or nearly so: its Kane energy 2|p|²/m is under 0.01 eV. The first transition at that point whose mean Kane energy is 1 eV or more lies 2.51 eV higher.", "Some polarisation reaches 1 per μm at 3.15 eV, and at 3.49 eV all of them do, a spread of 0.34 eV. The first polarisation lies at 31° from c and the last perpendicular to the ac plane, 81° apart.", "Up to 10 eV, the mean ε₂, smoothed by 0.1 eV, has peaks of 5.0 at 5.2 eV and 6.5 at 7.3 eV.", "Sunlight (AM1.5G) offers 1.3 mA/cm² above the band gap of 3.11 eV, of which a film 500 nm thick on a mirror, with no reflection at its front, absorbs 1.2. With only the radiative loss of a perfect absorber with that gap, a film's efficiency would be 3.0%."]}, "run_times": {"this_property": ["HSE06 single point with band energies (36 atoms, 24 k-points, bands at 4 k-points): 37 s on 32 vCPUs (AMD EPYC).", "r²SCAN single point with independent-particle optics (36 atoms, 40 k-points, 278 bands, k·p interpolation between the k-points): 66 s on 16 vCPUs (AMD EPYC).", "r²SCAN single point with independent-particle optics (36 atoms, 40 k-points, 1 k-point for the optics, 80 empty bands): 23 s on 16 vCPUs (AMD EPYC).", "Together these used 43 vCPU-minutes."]}}